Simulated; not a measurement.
{"series": "O on As in AlAs", "what_changes": "the dopant's concentration, and with it the shape of its ordered array", "about": "These values are gathered from the members' own records, and the series may have further members that aren't given here. A pair of members is compared in the methods that have both. The methods disagree on it if two put it in opposite orders, each by more than any stated margin, and it's otherwise too close to tell if one is within that margin. Signs are counted likewise. A percentage is null where the mean size is within the margin. Agreement between methods doesn't show that they're right.", "quantities": [{"quantity": "free electrons for each dopant, with holes negative", "methods_and_checks": ["Plane-wave PAW calculations in VASP 6.6.1 (our patched build) of ordered supercells with the undoped lattice, on r²SCAN's structures (with rVV10 in a layered host), with no spin–orbit coupling. Our own script unfolds their bands onto the host's."], "members": [{"member": "1.56% of the As sites (3.4×10²⁰ cm⁻³)", "note": "It lowers its site's symmetry to the point group 3m. In r²SCAN, TASK and LAK it has a moment. In TASK a band edge isn't well defined. In r²SCAN and LAK other states lie between the host's edges, so the cell's own gap is narrower.", "r²SCAN": 0.0, "TASK": 0.0, "LAK": 0.0}, {"member": "3.12% of the As sites (6.8×10²⁰ cm⁻³)", "note": "It lowers its site's symmetry to the point group 3m. In HSE06, r²SCAN, TASK and LAK it has a moment. In TASK a band edge isn't well defined. In HSE06, r²SCAN and LAK other states lie between the host's edges, so the cell's own gap is narrower.", "HSE06": 0.0, "r²SCAN": 0.0, "TASK": 0.0, "LAK": 0.0}, {"member": "6.25% of the As sites (1.4×10²¹ cm⁻³)", "note": "It lowers its site's symmetry to the point group 3m. In HSE06, r²SCAN, TASK and LAK it has a moment. In TASK a band edge isn't well defined. In HSE06, r²SCAN and LAK other states lie between the host's edges, so the cell's own gap is narrower.", "HSE06": 0.0, "r²SCAN": 0.0, "TASK": 0.0, "LAK": 0.0}], "agreement": {"margin": 0.15, "all methods": {"on_each_member's_sign": {"agree": 0, "disagree": 0, "too_close_to_tell": 3}, "on_each_pair's_order": {"agree": 0, "disagree": 0, "too_close_to_tell": 3}}, "TASK against r²SCAN": {"on_each_member's_sign": {"agree": 0, "disagree": 0, "too_close_to_tell": 3}, "on_each_pair's_order": {"agree": 0, "disagree": 0, "too_close_to_tell": 3}, "mean_difference": 0.0, "mean_absolute_difference_as_percent_of_the_mean_size": null, "mean_absolute_difference_in_changes_between_members_as_percent_of_their_mean_size": null}, "LAK against r²SCAN": {"on_each_member's_sign": {"agree": 0, "disagree": 0, "too_close_to_tell": 3}, "on_each_pair's_order": {"agree": 0, "disagree": 0, "too_close_to_tell": 3}, "mean_difference": 0.0, "mean_absolute_difference_as_percent_of_the_mean_size": null, "mean_absolute_difference_in_changes_between_members_as_percent_of_their_mean_size": null}, "HSE06 against r²SCAN": {"on_each_member's_sign": {"agree": 0, "disagree": 0, "too_close_to_tell": 2}, "on_each_pair's_order": {"agree": 0, "disagree": 0, "too_close_to_tell": 1}, "mean_difference": 0.0, "mean_absolute_difference_as_percent_of_the_mean_size": null, "mean_absolute_difference_in_changes_between_members_as_percent_of_their_mean_size": null}}}, {"quantity": "the gap between the cell's own filled and empty bands, at the undoped lattice, in eV", "methods_and_checks": ["Plane-wave PAW calculations in VASP 6.6.1 (our patched build) of ordered supercells with the undoped lattice, on r²SCAN's structures (with rVV10 in a layered host), with no spin–orbit coupling. Our own script unfolds their bands onto the host's. It's over the k-points that were run, and counts the dopant's own bands. It's negative where they overlap, and isn't given where the carriers are clearly free or a band is partly filled."], "members": [{"member": "1.56% of the As sites (3.4×10²⁰ cm⁻³)", "note": "It lowers its site's symmetry to the point group 3m. In r²SCAN, TASK and LAK it has a moment. In TASK a band edge isn't well defined. In r²SCAN and LAK other states lie between the host's edges, so the cell's own gap is narrower.", "r²SCAN": 0.448, "TASK": 1.107, "LAK": 0.73}, {"member": "3.12% of the As sites (6.8×10²⁰ cm⁻³)", "note": "It lowers its site's symmetry to the point group 3m. In HSE06, r²SCAN, TASK and LAK it has a moment. In TASK a band edge isn't well defined. In HSE06, r²SCAN and LAK other states lie between the host's edges, so the cell's own gap is narrower.", "HSE06": 0.527, "r²SCAN": 0.346, "TASK": 1.017, "LAK": 0.642}, {"member": "6.25% of the As sites (1.4×10²¹ cm⁻³)", "note": "It lowers its site's symmetry to the point group 3m. In HSE06, r²SCAN, TASK and LAK it has a moment. In TASK a band edge isn't well defined. In HSE06, r²SCAN and LAK other states lie between the host's edges, so the cell's own gap is narrower.", "HSE06": 0.295, "r²SCAN": 0.134, "TASK": 0.812, "LAK": 0.467}], "agreement": {"margin": 0.01, "all methods": {"on_each_member's_sign": {"agree": 3, "disagree": 0}, "on_each_pair's_order": {"agree": 3, "disagree": 0}}, "TASK against r²SCAN": {"on_each_member's_sign": {"agree": 3, "disagree": 0}, "on_each_pair's_order": {"agree": 3, "disagree": 0}, "mean_difference": 0.669, "mean_absolute_difference_as_percent_of_the_mean_size": 216.4, "mean_absolute_difference_in_changes_between_members_as_percent_of_their_mean_size": 6.1}, "LAK against r²SCAN": {"on_each_member's_sign": {"agree": 3, "disagree": 0}, "on_each_pair's_order": {"agree": 3, "disagree": 0}, "mean_difference": 0.304, "mean_absolute_difference_as_percent_of_the_mean_size": 98.2, "mean_absolute_difference_in_changes_between_members_as_percent_of_their_mean_size": 16.2}, "HSE06 against r²SCAN": {"on_each_member's_sign": {"agree": 2, "disagree": 0}, "on_each_pair's_order": {"agree": 1, "disagree": 0}, "mean_difference": 0.171, "mean_absolute_difference_as_percent_of_the_mean_size": 71.3, "mean_absolute_difference_in_changes_between_members_as_percent_of_their_mean_size": 9.4}}}, {"quantity": "the change in the gap between the host's band edges, at the undoped lattice, in eV", "methods_and_checks": ["Plane-wave PAW calculations in VASP 6.6.1 (our patched build) of ordered supercells with the undoped lattice, on r²SCAN's structures (with rVV10 in a layered host), with no spin–orbit coupling. Our own script unfolds their bands onto the host's. None of these functionals has the carriers' dynamical screening, which narrows a real doped crystal's gap, and only the hybrid has part of their exchange. The gap's narrowing by carriers missed our check: for Si in β-Ga₂O₃ and Zn in GaAs, HSE06 gave only about 12% of that inferred from measurements, and the meta-GGAs about 5%. For 11 isovalent dopants in tetrahedral hosts and In₂O₃, HSE06's change of gap, with the lattice free, always had the measured sign, and a median error of 0.02 eV, or 18% (15 to 34% in the meta-GGAs). It missed our check on the differences between one host's dopants. The array's shape matters. For 147 dopants in two shapes of cell, scaled to one concentration, r²SCAN's change of gap differed by a median of 0.012 eV (28% of it), and for one in ten by over 0.04 eV, or more than its own size. The edges are the host's own, at Γ and at X, and each is the mean of any states that the dopant splits, at one k-point of the cell. Its own states, a split-off one or another valley may lie further into the gap."], "members": [{"member": "1.56% of the As sites (3.4×10²⁰ cm⁻³)", "note": "It lowers its site's symmetry to the point group 3m. In r²SCAN, TASK and LAK it has a moment. In TASK a band edge isn't well defined. In r²SCAN and LAK other states lie between the host's edges, so the cell's own gap is narrower.", "r²SCAN": 0.043, "LAK": 0.038}, {"member": "3.12% of the As sites (6.8×10²⁰ cm⁻³)", "note": "It lowers its site's symmetry to the point group 3m. In HSE06, r²SCAN, TASK and LAK it has a moment. In TASK a band edge isn't well defined. In HSE06, r²SCAN and LAK other states lie between the host's edges, so the cell's own gap is narrower.", "HSE06": 0.089, "r²SCAN": 0.086, "LAK": 0.076}, {"member": "6.25% of the As sites (1.4×10²¹ cm⁻³)", "note": "It lowers its site's symmetry to the point group 3m. In HSE06, r²SCAN, TASK and LAK it has a moment. In TASK a band edge isn't well defined. In HSE06, r²SCAN and LAK other states lie between the host's edges, so the cell's own gap is narrower.", "HSE06": 0.164, "r²SCAN": 0.152, "LAK": 0.146}], "agreement": {"margin": 0.01, "all methods": {"on_each_member's_sign": {"agree": 3, "disagree": 0}, "on_each_pair's_order": {"agree": 3, "disagree": 0}}, "LAK against r²SCAN": {"on_each_member's_sign": {"agree": 3, "disagree": 0}, "on_each_pair's_order": {"agree": 3, "disagree": 0}, "mean_difference": -0.007, "mean_absolute_difference_as_percent_of_the_mean_size": 7.5, "mean_absolute_difference_in_changes_between_members_as_percent_of_their_mean_size": 4.6}, "HSE06 against r²SCAN": {"on_each_member's_sign": {"agree": 2, "disagree": 0}, "on_each_pair's_order": {"agree": 1, "disagree": 0}, "mean_difference": 0.0075, "mean_absolute_difference_as_percent_of_the_mean_size": 6.3, "mean_absolute_difference_in_changes_between_members_as_percent_of_their_mean_size": 13.6}}}, {"quantity": "the change in the gap once the lattice is free, in eV", "methods_and_checks": ["Plane-wave PAW calculations in VASP 6.6.1 (our patched build) of ordered supercells with the undoped lattice, on r²SCAN's structures (with rVV10 in a layered host), with no spin–orbit coupling. Our own script unfolds their bands onto the host's. None of these functionals has the carriers' dynamical screening, which narrows a real doped crystal's gap, and only the hybrid has part of their exchange. The gap's narrowing by carriers missed our check: for Si in β-Ga₂O₃ and Zn in GaAs, HSE06 gave only about 12% of that inferred from measurements, and the meta-GGAs about 5%. For 11 isovalent dopants in tetrahedral hosts and In₂O₃, HSE06's change of gap, with the lattice free, always had the measured sign, and a median error of 0.02 eV, or 18% (15 to 34% in the meta-GGAs). It missed our check on the differences between one host's dopants. The array's shape matters. For 147 dopants in two shapes of cell, scaled to one concentration, r²SCAN's change of gap differed by a median of 0.012 eV (28% of it), and for one in ten by over 0.04 eV, or more than its own size. The edges are the host's own, at Γ and at X, and each is the mean of any states that the dopant splits, at one k-point of the cell. Its own states, a split-off one or another valley may lie further into the gap. To that is added the undoped host's change of gap, in r²SCAN, under the strain that would free the doped cell."], "members": [{"member": "1.56% of the As sites (3.4×10²⁰ cm⁻³)", "note": "It lowers its site's symmetry to the point group 3m. In r²SCAN, TASK and LAK it has a moment. In TASK a band edge isn't well defined. In r²SCAN and LAK other states lie between the host's edges, so the cell's own gap is narrower.", "r²SCAN": 0.032, "LAK": 0.027}, {"member": "3.12% of the As sites (6.8×10²⁰ cm⁻³)", "note": "It lowers its site's symmetry to the point group 3m. In HSE06, r²SCAN, TASK and LAK it has a moment. In TASK a band edge isn't well defined. In HSE06, r²SCAN and LAK other states lie between the host's edges, so the cell's own gap is narrower.", "HSE06": 0.067, "r²SCAN": 0.064, "LAK": 0.054}, {"member": "6.25% of the As sites (1.4×10²¹ cm⁻³)", "note": "It lowers its site's symmetry to the point group 3m. In HSE06, r²SCAN, TASK and LAK it has a moment. In TASK a band edge isn't well defined. In HSE06, r²SCAN and LAK other states lie between the host's edges, so the cell's own gap is narrower.", "HSE06": 0.12, "r²SCAN": 0.108, "LAK": 0.102}], "agreement": {"margin": 0.01, "all methods": {"on_each_member's_sign": {"agree": 3, "disagree": 0}, "on_each_pair's_order": {"agree": 3, "disagree": 0}}, "LAK against r²SCAN": {"on_each_member's_sign": {"agree": 3, "disagree": 0}, "on_each_pair's_order": {"agree": 3, "disagree": 0}, "mean_difference": -0.007, "mean_absolute_difference_as_percent_of_the_mean_size": 10.3, "mean_absolute_difference_in_changes_between_members_as_percent_of_their_mean_size": 6.6}, "HSE06 against r²SCAN": {"on_each_member's_sign": {"agree": 2, "disagree": 0}, "on_each_pair's_order": {"agree": 1, "disagree": 0}, "mean_difference": 0.0075, "mean_absolute_difference_as_percent_of_the_mean_size": 8.7, "mean_absolute_difference_in_changes_between_members_as_percent_of_their_mean_size": 20.5}}}, {"quantity": "the lattice's mean linear strain over the dopants' density, in Å³", "methods_and_checks": ["r²SCAN in VASP 6.6.1 (our patched build): the stress of an ordered supercell, relaxed at the undoped lattice, over the host's stiffness. Against measured lattices, for 17 dopants in Si, Ge, diamond, GaAs, GaSb and two oxides, the median error in the strain over the dopants' density was 0.25 Å³, or 9%, with every sign right, which passed our check. In those oxides, Nb's in SrTiO₃ was 1% too large, and Sn's in In₂O₃ 37% too small. It has no layered host."], "members": [{"member": "1.56% of the As sites (3.4×10²⁰ cm⁻³)", "note": "It lowers its site's symmetry to the point group 3m. In r²SCAN, TASK and LAK it has a moment. In TASK a band edge isn't well defined. In r²SCAN and LAK other states lie between the host's edges, so the cell's own gap is narrower.", "r²SCAN": -6.98}, {"member": "3.12% of the As sites (6.8×10²⁰ cm⁻³)", "note": "It lowers its site's symmetry to the point group 3m. In HSE06, r²SCAN, TASK and LAK it has a moment. In TASK a band edge isn't well defined. In HSE06, r²SCAN and LAK other states lie between the host's edges, so the cell's own gap is narrower.", "r²SCAN": -6.99}, {"member": "6.25% of the As sites (1.4×10²¹ cm⁻³)", "note": "It lowers its site's symmetry to the point group 3m. In HSE06, r²SCAN, TASK and LAK it has a moment. In TASK a band edge isn't well defined. In HSE06, r²SCAN and LAK other states lie between the host's edges, so the cell's own gap is narrower.", "r²SCAN": -7.05}]}]}